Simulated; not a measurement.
{"formula": "Li2Ca2Si5O13", "space_group": "P-1", "property": "electric field gradients and quadrupole couplings", "method": {"name": "r²SCAN", "program": "dft", "known_error": "In our tests on 74 crystals, 83 quadrupole couplings of various elements lay typically 10% from the measured ones, and within 25% four times in five, though small ones can be far off."}, "notes": ["The gradients are for atoms at rest. Vzz is the tensor's principal value of largest size. A coupling is the size of eQVzz/h, for the isotope's tabulated quadrupole moment Q (Stone, IAEA, INDC(NDS)-0833, 2021). A site's number counts its element's sites in the structure's order.", "The remaining notes are on the crystal's structure and ground state.", "The gap in r²SCAN is typically 20 to 30% too narrow, by our tests."], "caution": "Some of these results are doubtful; see the notes after them.", "structure": {"cell": {"a": 7.506, "b": 7.746, "c": 10.197, "alpha": 83.34, "beta": 68.76, "gamma": 75.87}, "sites": [["Li", "2i", 0.1641, 0.406, 0.248], ["Li", "2i", 0.1808, 0.0759, 0.3646], ["Ca", "2i", 0.0237, 0.1678, 0.105], ["Ca", "2i", 0.4504, 0.8558, 0.8925], ["Si", "2i", 0.1481, 0.2289, 0.7631], ["Si", "2i", 0.2167, 0.6909, 0.5392], ["Si", "2i", 0.2636, 0.7665, 0.2353], ["Si", "2i", 0.3162, 0.4504, 0.9087], ["Si", "2i", 0.3661, 0.2997, 0.4601], ["O", "2i", 0.0267, 0.7629, 0.6691], ["O", "2i", 0.0737, 0.6917, 0.2434], ["O", "2i", 0.1588, 0.059, 0.8682], ["O", "2i", 0.1975, 0.3958, 0.8161], ["O", "2i", 0.2194, 0.8229, 0.3979], ["O", "2i", 0.2198, 0.4961, 0.4935], ["O", "2i", 0.2534, 0.661, 0.9262], ["O", "2i", 0.2786, 0.3283, 0.0515], ["O", "2i", 0.2941, 0.1768, 0.6034], ["O", "2i", 0.2968, 0.9427, 0.1386], ["O", "2i", 0.3497, 0.2232, 0.3282], ["O", "2i", 0.413, 0.6847, 0.5698], ["O", "2i", 0.4478, 0.6, 0.1885]], "relaxed_in": "r²SCAN", "starting_structure": "a calculated one from the Materials Project"}, "values": {"sites": {"Li1": {"Vzz_1e21_V_per_m2": -0.106, "asymmetry": 0.57, "Vzz_axis": "at 48° to its shortest bond (to O)", "isotope": "7Li", "quadrupole_coupling_size_MHz": 0.103, "highest_NQR_line_MHz": 0.054}, "Li2": {"Vzz_1e21_V_per_m2": 0.36, "asymmetry": 0.08, "Vzz_axis": "at 88° to its shortest bond (to O)", "isotope": "7Li", "quadrupole_coupling_size_MHz": 0.35, "highest_NQR_line_MHz": 0.175}, "Ca1": {"Vzz_1e21_V_per_m2": 2.81, "asymmetry": 0.84, "isotope": "43Ca", "quadrupole_coupling_size_MHz": 2.77, "highest_NQR_line_MHz": 0.549}, "Ca2": {"Vzz_1e21_V_per_m2": 2.63, "asymmetry": 0.85, "isotope": "43Ca", "quadrupole_coupling_size_MHz": 2.6, "highest_NQR_line_MHz": 0.513}, "Si1": {"Vzz_1e21_V_per_m2": -2.26, "asymmetry": 0.59}, "Si2": {"Vzz_1e21_V_per_m2": -3.39, "asymmetry": 0.53}, "Si3": {"Vzz_1e21_V_per_m2": 2.11, "asymmetry": 0.99}, "Si4": {"Vzz_1e21_V_per_m2": -3.99, "asymmetry": 0.66}, "Si5": {"Vzz_1e21_V_per_m2": -3.05, "asymmetry": 0.36}, "O1": {"Vzz_1e21_V_per_m2": 4.43, "asymmetry": 0.37, "isotope": "17O", "quadrupole_coupling_size_MHz": 2.74, "highest_NQR_line_MHz": 0.802}, "O2": {"Vzz_1e21_V_per_m2": 8.39, "asymmetry": 0.66, "isotope": "17O", "quadrupole_coupling_size_MHz": 5.19, "highest_NQR_line_MHz": 1.45}, "O3": {"Vzz_1e21_V_per_m2": 4.26, "asymmetry": 0.27, "isotope": "17O", "quadrupole_coupling_size_MHz": 2.64, "highest_NQR_line_MHz": 0.78}, "O4": {"Vzz_1e21_V_per_m2": 8.54, "asymmetry": 0.15, "isotope": "17O", "quadrupole_coupling_size_MHz": 5.29, "highest_NQR_line_MHz": 1.58}, "O5": {"Vzz_1e21_V_per_m2": 7.56, "asymmetry": 0.55, "isotope": "17O", "quadrupole_coupling_size_MHz": 4.68, "highest_NQR_line_MHz": 1.33}, "O6": {"Vzz_1e21_V_per_m2": 8.37, "asymmetry": 0.23, "isotope": "17O", "quadrupole_coupling_size_MHz": 5.18, "highest_NQR_line_MHz": 1.54}, "O7": {"Vzz_1e21_V_per_m2": 4.6, "asymmetry": 0.36, "isotope": "17O", "quadrupole_coupling_size_MHz": 2.85, "highest_NQR_line_MHz": 0.834}, "O8": {"Vzz_1e21_V_per_m2": 4.32, "asymmetry": 0.19, "isotope": "17O", "quadrupole_coupling_size_MHz": 2.68, "highest_NQR_line_MHz": 0.797}, "O9": {"Vzz_1e21_V_per_m2": 8.05, "asymmetry": 0.25, "isotope": "17O", "quadrupole_coupling_size_MHz": 4.98, "highest_NQR_line_MHz": 1.48}, "O10": {"Vzz_1e21_V_per_m2": 4.04, "asymmetry": 0.04, "isotope": "17O", "quadrupole_coupling_size_MHz": 2.5, "highest_NQR_line_MHz": 0.751}, "O11": {"Vzz_1e21_V_per_m2": 4.72, "asymmetry": 0.28, "isotope": "17O", "quadrupole_coupling_size_MHz": 2.92, "highest_NQR_line_MHz": 0.864}, "O12": {"Vzz_1e21_V_per_m2": 9.15, "asymmetry": 0.05, "isotope": "17O", "quadrupole_coupling_size_MHz": 5.66, "highest_NQR_line_MHz": 1.7}, "O13": {"Vzz_1e21_V_per_m2": 8.46, "asymmetry": 0.18, "isotope": "17O", "quadrupole_coupling_size_MHz": 5.24, "highest_NQR_line_MHz": 1.56}}}, "ground_state": {"method": "r²SCAN", "program": "dft", "energy_above_hull_meV_per_atom": 5, "magnetic_order": "none"}, "notes_on_the_results": {"notes": ["Where the asymmetry is near 1, Vzz's sign and axis say little."]}, "run_times": {"this_property": ["r²SCAN single point with electric field gradients (44 atoms, 80 k-points): 23 s on 16 vCPUs (AMD EPYC)."]}}